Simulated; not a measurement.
{"formula": "Ba3P2Se8", "space_group": "P2_1/c", "property": "spin–orbit splittings at the band edges", "method": {"name": "r²SCAN with spin–orbit coupling", "program": "dft", "known_error": "In our tests on 11 semiconductors with no atom heavier than tellurium, r²SCAN's split-off energies were typically 5% under the measured ones (in Carrier and Wei, arXiv:cond-mat/0403409), while its gaps are usually too narrow, and its spin splittings have had only one test against measurement (Sakano et al., arXiv:1205.3005)."}, "notes": ["The bands, and so the gap, were made self-consistent with spin–orbit coupling, with no atom moved.", "The crystal has an inversion, which with time reversal keeps every level twofold, so no band's spins are split.", "The remaining notes are on the crystal's structure and ground state.", "The gap in r²SCAN+rVV10 is typically 20 to 30% too narrow, by our tests."], "caution": "The crystal's structure or ground state is in some doubt; see the notes after the results.", "structure": {"cell": {"a": 18.019, "b": 6.888, "c": 12.241, "beta": 89.69}, "sites": [["Ba", "4e", 0.0783, 0.0083, 0.1478], ["Ba", "4e", 0.2545, 0.0682, 0.4719], ["Ba", "4e", 0.4231, 0.516, 0.3271], ["P", "4e", 0.1389, 0.5459, 0.3326], ["P", "4e", 0.3619, 0.0206, 0.1673], ["Se", "4e", 0.0695, 0.716, 0.8975], ["Se", "4e", 0.0908, 0.2309, 0.8927], ["Se", "4e", 0.1248, 0.5472, 0.1537], ["Se", "4e", 0.2486, 0.5856, 0.409], ["Se", "4e", 0.2513, 0.1429, 0.2005], ["Se", "4e", 0.3781, 0.7345, 0.0913], ["Se", "4e", 0.4199, 0.0098, 0.326], ["Se", "4e", 0.421, 0.2345, 0.0646]], "relaxed_in": "r²SCAN+rVV10", "starting_structure": "a calculated one from the Materials Project"}, "values": {"r²SCAN_gap_without_the_coupling_eV": 1.53, "r²SCAN_gap_with_the_coupling_eV": 1.53, "valence_top_at": "Γ", "conduction_bottom_at": "Γ", "valence_spin_splitting_meV": 0, "valence_spin_splitting_coefficient_α_eV_Å": 0, "conduction_spin_splitting_meV": 0, "conduction_spin_splitting_coefficient_α_eV_Å": 0}, "ground_state": {"method": "r²SCAN+rVV10", "program": "dft", "energy_above_hull_meV_per_atom": 7, "magnetic_order": "none"}, "notes_on_the_results": {"notes": ["Without the coupling, neither edge is a threefold level that lies clear of the other bands, so no split-off energy is given.", "The remaining notes are on the crystal's structure and ground state.", "Learned potentials relaxed some other structures of this formula and put them higher, and DFT didn't calculate them, so one may still be lower."]}, "run_times": {"this_property": ["r²SCAN single point, 2 runs (52 atoms): 12 s (8 k-points) and 31 s (30 k-points) on 16 vCPUs (AMD EPYC).", "r²SCAN single point with band energies, 2 runs (52 atoms, 8 k-points): 19 s (bands at 5 k-points) and 51 s (bands at 32 k-points) on 16 vCPUs (AMD EPYC).", "r²SCAN+SOC single point with band energies (52 atoms, 8 k-points, with a search for the band edges over many further k-points): 2.2 min on 16 vCPUs (AMD EPYC).", "Together these used 65 vCPU-minutes."]}}